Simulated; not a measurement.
{"formula": "Tl2PbIn2Br6", "space_group": "C2/m", "property": "spin–orbit splittings at the band edges", "method": {"name": "r²SCAN with spin–orbit coupling", "program": "dft", "known_error": "In our tests on 11 semiconductors with no atom heavier than tellurium, r²SCAN's split-off energies were typically 5% under the measured ones (in Carrier and Wei, arXiv:cond-mat/0403409), while its gaps are usually too narrow, and its spin splittings have had only one test against measurement (Sakano et al., arXiv:1205.3005)."}, "notes": ["The bands, and so the gap, were made self-consistent with spin–orbit coupling, with no atom moved.", "The crystal has an inversion, which with time reversal keeps every level twofold, so no band's spins are split.", "The remaining notes are on the crystal's structure and ground state.", "Without spin–orbit coupling, the gap in r²SCAN+rVV10 of a halide of Tl or Pb is typically about 10% too narrow.", "With spin–orbit coupling a gap in r²SCAN+rVV10 is usually too narrow, so it needn't be nearer the real one than the gap without."], "values": {"r²SCAN_gap_without_the_coupling_eV": 2.15, "r²SCAN_gap_with_the_coupling_eV": 1.93, "valence_top_at": "Γ", "conduction_bottom_at": "Γ", "valence_spin_splitting_meV": 0, "valence_spin_splitting_coefficient_α_eV_Å": 0, "conduction_spin_splitting_meV": 0, "conduction_spin_splitting_coefficient_α_eV_Å": 0}, "structure": {"cell": {"a": 8.464, "b": 12.74, "c": 7.811, "beta": 105.07}, "sites": [["Tl", "4g", 0, 0.3555, 0], ["Pb", "2a", 0, 0, 0], ["In", "4h", 0, 0.1874, 0.5], ["Br", "4i", 0.1969, 0, 0.7214], ["Br", "8j", 0.2172, 0.1661, 0.2159]], "relaxed_in": "r²SCAN+rVV10", "starting_structure": "a calculated one from the Alexandria database"}, "ground_state": {"method": "r²SCAN+rVV10", "program": "dft", "energy_above_hull_meV_per_atom": 63, "magnetic_order": "none"}, "notes_on_the_results": {"notes": ["Without the coupling, neither edge is a threefold level that lies clear of the other bands, so no split-off energy is given."]}, "run_times": {"this_property": ["r²SCAN single point, 2 runs (11 atoms): 10 s (3×3×3 k-mesh) and 25 s (96 k-points) on 4 vCPUs (Intel Xeon).", "r²SCAN single point with band energies (11 atoms, 3×3×3 k-mesh, bands at 76 k-points): 11 s on 16 vCPUs (Intel Xeon).", "r²SCAN single point with band energies (11 atoms, 3×3×3 k-mesh, bands at 20 k-points): 18 s on 4 vCPUs (Intel Xeon).", "r²SCAN+SOC single point with band energies (11 atoms, 3×3×3 k-mesh, with a search for the band edges over many further k-points): 17 s on 16 vCPUs (Intel Xeon).", "Together these used 11 vCPU-minutes."]}}